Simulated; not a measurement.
{"formula": "Cs2CeU2Se6", "space_group": "C2/m", "property": "Bader charges", "method": {"name": "r²SCAN+rVV10, with Bader's analysis of the density", "program": "our DFT code", "known_error": "In our tests on over 100 crystals, our DFT code's and VASP's mean charges of an element differed by 0.01 e in the median, and by about 0.3 e at most, in perchlorates, where our DFT code's match a calculation with all the electrons."}, "notes": ["A Bader charge is not an oxidation state: in a salt it's usually smaller, and in an alloy it also counts how the atoms share the space.", "Our own script averages the atoms' charges, and gives any maximum of the density on a bond between two like atoms of a non-metal or metalloid to those atoms.", "The values leave out spin–orbit coupling.", "The remaining notes are on the crystal's structure and ground state.", "r²SCAN leaves the 4f electron of trivalent Ce at the Fermi level, which can make an insulator a metal. A partly filled 4f shell has several states in r²SCAN, and a calculation can end in one that is up to 0.1 eV per atom above the lowest.", "A partly filled 5f shell has several states in r²SCAN, and a calculation can end in one that is up to 0.1 eV per atom above the lowest, with another gap and another ranking of the magnetic orders.", "The ground state's moments on uranium are the spins alone, without the orbital moments that spin–orbit coupling brings. The real moments on uranium, and their order, may be quite different, or they may vanish.", "r²SCAN puts the filled 5f levels of uranium too high and the empty ones too low, so the real gap may be much wider than r²SCAN's.", "r²SCAN+rVV10 can choose the wrong magnetic order, or give one to a crystal that really has none."], "caution": "The crystal's structure or ground state is in some doubt; see the notes after the results.", "values": {"mean_charges_e": {"Cs": 0.8, "Ce": 1.8, "U": 1.93, "Se": -1.21}, "mean_basin_volumes_Å3": {"Cs": 39.3, "Ce": 21.6, "U": 21.9, "Se": 39.1}}, "structure": {"cell": {"a": 7.442, "b": 12.825, "c": 8.781, "beta": 106.1}, "sites": [["Cs", "4g", 0, 0.1644, 0], ["Ce", "2c", 0, 0, 0.5], ["U", "4h", 0, 0.3337, 0.5], ["Se", "4i", 0.2822, 0, 0.3151], ["Se", "8j", 0.2294, 0.1719, 0.6859]], "relaxed_in": "r²SCAN+rVV10", "starting_structure": "a calculated one from the Alexandria database"}, "ground_state": {"method": "r²SCAN+rVV10", "program": "our DFT code", "energy_above_hull_meV_per_atom": 5, "magnetic_order": "ferromagnetic", "kind_of_order_is_decided_in_this_method": false}, "notes_on_the_results": {"notes": ["The basins leave out 6% of the cell, where the density is under 0.001 electrons per bohr³.", "The remaining notes are on the crystal's structure and ground state.", "The magnetic order is undecided, since an order that lay near or below parallel spins in rougher runs has no final run on this structure."]}, "run_times": {"this_property": ["Our DFT code, r²SCAN+rVV10 single point with Bader charges, with its SCF unconverged (22 atoms, 60 k-points, spin-polarised): 17 min on 16 vCPUs (Intel Xeon).", "Our DFT code, r²SCAN+rVV10 single point with Bader charges (22 atoms, 60 k-points, spin-polarised): 41 min on 32 vCPUs (Intel Xeon).", "Together these used 26 vCPU-hours."]}}